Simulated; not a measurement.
{"material": "amorphous SiO₂/largely crystalline HfO₂ with an oxide layer of 75% Pm and 25% Eu", "family": "dipole layers between amorphous silica and largely crystalline hafnia", "design": {"dopant": "Eu", "codopant": "Pm", "share": 75}, "added_cations_1e14_per_cm2": {"Eu": 1.81, "Pm": 5.44}, "method": "Learned potentials made this structure. NEP89 quenched the two films, and PET-MAD relaxed them, and then, with every mass set to 25 u, melted the middle of the stack at 5000 K, held it at 3200 K for 4.5 ps, cooled it to 1400 K in 9 ps and then to 100 K, and relaxed it. r²SCAN in VASP at 420 eV (PAW, Γ point, dipole correction) then relaxed it for up to 12 steps, towards 0.12 eV/Å. Atoms tagged 0 stayed where the potentials put them, and those tagged 2 moved as one body. A threshold shift is the vacuum step of a blank, which is the same stack with a layer of HfO₂, less this stack's. The learned potential is poor for open 4f shells, so it melted Y in place of Eu, and only the DFT relaxation tells the two apart. There Eu is trivalent, with its 4f electrons held in the core, so their levels are left out of the gap. The learned potential is poor for open 4f shells, so it melted La in place of Pm, and only the DFT relaxation tells the two apart. There Pm is trivalent, with its 4f electrons held in the core, so their levels are left out of the gap. Our DFT code has no PAW file of Eu, Gd or Yb with 4f in the core, so VASP calculated these cells. The undoped ones are our DFT code's.", "check_against_measurements": "This method missed its check: for six elements, differences between mean shifts were 0.32 V off, where 0.25 was allowed and predicting no change gives 0.44. That supports a large change's direction, and not its size. The other quantities are unchecked. No measured shift was compared for Eu. No measured shift was compared for Pm.", "limits": "There is no silicon channel, gate metal or fixed charge, and the layer was put at the interface by hand. The potentials have no explicit long-range electrostatics. PET-MAD's energies favour large dipoles more than r²SCAN's do, so it probably exaggerates differences between layers. The slab's free faces can set its gap. The melt's height is fixed by an assumed volume for each oxide, which the added thickness mostly repeats.", "note": "This is one small glass. Its step scatters from glass to glass by 0.6 to 1.2 V, depending on the layer, so only the mean of many is a prediction. A state's shares are of its weight inside VASP's PAW spheres, and another division would give other shares.", "caution": "Some of these results are doubtful; see the notes after them.", "zero_of_the_shifts": "The blank only adds HfO₂ to HfO₂, which should shift nothing, yet its vacuum step lies 0.26 ± 0.05 V from that of the stack with no layer, for an unknown cause. So the zero of these shifts is unsure by about that much, and those from the blank were mostly more negative than the measured ones.", "threshold_shift_of_all_cells_V": {"mean": -0.5, "standard_error": 0.063, "cells": 128, "mean_from_the_stack_with_no_layer": -0.236}, "r2SCAN": {"vacuum_step_hafnia_less_silica_eV": -0.797, "slab_gap_eV": 4.072, "highest_filled_state_shares": {"Si": 0.0, "O": 0.93, "Hf": 0.04, "Pm": 0.02, "Eu": 0.01}, "lowest_empty_state_shares": {"Si": 0.0, "O": 0.18, "Hf": 0.82, "Pm": 0.0, "Eu": 0.0}, "threshold_shift_V": -0.599, "largest_force_left_eV_per_angstrom": 0.109, "dopants": {"Eu": {"effective_coordination_number": 6.22, "oxygen_bond_angstrom": 2.356, "share_of_its_oxygens_on_Si": 0.38, "share_of_its_oxygens_on_Hf": 0.62}, "Pm": {"effective_coordination_number": 5.36, "oxygen_bond_angstrom": 2.351, "share_of_its_oxygens_on_Si": 0.42, "share_of_its_oxygens_on_Hf": 0.54}}, "Si_O_Si_bridges": 43, "oxygens_on_one_Si": 10, "O_O_bonds": 0}, "structure_from_the_learned_potentials": {"cell_angstrom": [10.5, 10.5, 29.0], "elements": "Si O O Si O O O O O O O O O O Si O O O O Si O Si O Si O O O Si O O Si O Si Si O O O O O Si O O Si Si Si Si Si O O O O O O Si Si O O O Si Si Si Si O O O O O O Si Si O O O O Hf O O Hf Hf O O Hf O O O O O Hf Hf O O Hf Hf O O Hf O O O O O Hf O O O Hf Hf Hf O O Hf O O O Hf O O O O O O O O Hf O Hf Hf Hf Hf O O O O O O O O Hf Hf Hf Hf O O O O O Pm Pm O O O O Pm O O Eu Pm Pm O O Pm Eu O O", "tags": "10011111001101001000000010101101100110010001010000011001001111001111100122122122222111111222112121112121222112121222112211221121211122121222111111111111111111111111", "positions_angstrom": [[6.148, 4.599, 9.489], [6.033, 1.217, 6.232], [3.886, 8.082, 8.548], [4.597, 4.994, 12.1], [0.231, 1.733, 11.121], [9.213, 5.808, 12.15], [9.363, 10.426, 12.624], [7.447, 5.39, 10.11], [4.447, 2.524, 7.958], [1.002, 2.716, 5.195], [2.146, 2.256, 12.634], [6.671, 3.049, 9.171], [8.086, 0.843, 7.918], [1.046, 7.903, 9.373], [3.244, 1.565, 8.488], [6.092, 9.52, 7.764], [2.92, 5.269, 12.274], [9.304, 9.105, 7.967], [6.905, 5.936, 5.96], [1.547, 9.244, 5.799], [5.449, 5.414, 8.211], [9.769, 4.477, 8.428], [0.288, 3.91, 7.328], [2.596, 6.413, 5.922], [6.608, 2.105, 14.226], [10.462, 9.365, 5.52], [9.054, 7.552, 10.153], [6.982, 0.121, 6.934], [5.358, 6.286, 12.601], [4.91, 3.683, 12.957], [2.14, 1.703, 5.81], [10.118, 9.922, 10.194], [5.231, 10.064, 11.946], [4.805, 9.402, 8.735], [7.857, 9.764, 5.866], [9.167, 3.053, 8.882], [4.013, 9.127, 12.578], [8.753, 5.523, 7.738], [1.642, 5.239, 5.324], [1.871, 1.446, 11.283], [5.622, 3.816, 6.059], [9.032, 7.354, 5.903], [8.516, 5.862, 6.174], [5.117, 2.258, 13.663], [4.952, 2.414, 6.408], [9.55, 0.562, 11.166], [9.152, 8.893, 6.331], [4.192, 6.049, 5.902], [2.104, 0.169, 5.258], [2.278, 7.878, 5.217], [9.487, 4.816, 5.312], [2.701, 1.935, 9.968], [0.915, 6.076, 13.836], [5.515, 5.344, 6.575], [2.284, 7.912, 8.299], [5.234, 9.738, 10.316], [2.138, 6.531, 7.477], [2.01, 1.713, 7.446], [10.035, 8.579, 9.341], [2.326, 6.518, 13.162], [8.888, 5.986, 10.596], [7.968, 2.033, 9.097], [3.814, 0.082, 8.326], [1.738, 9.137, 7.402], [10.15, 5.182, 9.836], [8.212, 1.274, 10.531], [4.942, 4.604, 10.555], [2.102, 10.339, 11.371], [2.393, 9.259, 12.535], [0.465, 4.179, 5.737], [3.65, 2.209, 5.46], [6.463, 9.484, 12.79], [7.362, 10.025, 23.738], [2.114, 3.014, 23.756], [7.588, 8.582, 19.677], [2.115, 10.019, 23.744], [4.558, 6.511, 23.805], [2.313, 8.52, 19.584], [5.987, 3.014, 22.264], [9.802, 3.018, 23.802], [7.362, 3.021, 23.732], [0.742, 10.019, 22.272], [9.804, 6.521, 23.796], [1.463, 10.367, 17.126], [0.799, 6.414, 20.188], [10.056, 8.778, 15.652], [0.946, 8.005, 18.159], [7.556, 7.416, 16.46], [7.162, 4.718, 19.637], [2.114, 6.521, 23.754], [4.558, 3.009, 23.8], [0.744, 3.02, 22.281], [2.138, 4.927, 19.538], [6.055, 2.953, 20.194], [10.127, 4.769, 21.986], [4.954, 1.259, 19.727], [2.15, 8.267, 21.792], [8.62, 10.347, 19.387], [6.05, 10.044, 20.172], [3.354, 5.092, 17.854], [7.399, 8.268, 21.787], [10.014, 6.564, 18.503], [10.125, 8.27, 21.98], [0.736, 2.786, 20.175], [2.154, 4.771, 21.799], [8.657, 8.269, 23.369], [3.406, 1.262, 23.377], [9.3, 1.656, 19.967], [3.269, 6.636, 19.802], [7.4, 4.777, 21.783], [1.845, 1.32, 18.952], [4.557, 10.011, 23.802], [8.826, 8.308, 17.97], [9.803, 10.019, 23.795], [8.653, 1.269, 23.366], [7.397, 1.27, 21.78], [10.347, 1.426, 18.324], [5.933, 6.373, 20.137], [10.126, 1.272, 21.982], [4.871, 1.262, 21.981], [0.932, 10.078, 20.107], [8.557, 3.291, 19.145], [4.876, 4.765, 21.99], [3.406, 8.261, 23.378], [5.963, 4.73, 18.057], [4.824, 6.486, 18.366], [8.654, 4.769, 23.369], [9.965, 10.018, 17.344], [5.988, 10.015, 22.27], [6.273, 8.161, 18.257], [3.425, 2.66, 19.365], [3.29, 7.04, 14.318], [2.15, 1.274, 21.792], [4.874, 8.263, 21.987], [4.098, 2.268, 14.97], [7.364, 6.52, 23.748], [8.82, 5.818, 16.954], [0.745, 6.52, 22.278], [5.993, 6.515, 22.275], [3.409, 4.762, 23.382], [5.118, 9.655, 17.168], [3.673, 8.265, 17.919], [3.373, 10.421, 19.379], [0.65, 4.897, 18.142], [1.861, 7.758, 12.153], [5.626, 6.85, 16.257], [9.9, 3.361, 16.856], [7.852, 0.295, 14.452], [1.677, 9.644, 13.914], [4.041, 9.565, 15.575], [4.878, 1.089, 12.46], [9.234, 0.941, 16.168], [1.938, 1.335, 15.034], [2.132, 2.409, 17.143], [6.788, 9.431, 16.078], [4.224, 3.206, 17.164], [0.419, 4.004, 12.729], [9.714, 7.898, 13.457], [5.261, 1.146, 17.742], [8.434, 6.489, 19.728], [2.095, 8.246, 16.021], [5.419, 7.804, 14.106], [0.267, 3.094, 14.708], [7.744, 7.49, 14.488]]}, "structure_after_r2SCAN": {"cell_angstrom": [10.5, 10.5, 29.0], "elements": "Si O O Si O O O O O O O O O O Si O O O O Si O Si O Si O O O Si O O Si O Si Si O O O O O Si O O Si Si Si Si Si O O O O O O Si Si O O O Si Si Si Si O O O O O O Si Si O O O O Hf O O Hf Hf O O Hf O O O O O Hf Hf O O Hf Hf O O Hf O O O O O Hf O O O Hf Hf Hf O O Hf O O O Hf O O O O O O O O Hf O Hf Hf Hf Hf O O O O O O O O Hf Hf Hf Hf O O O O O Pm Pm O O O O Pm O O Eu Pm Pm O O Pm Eu O O", "tags": "10011111001101001000000010101101100110010001010000011001001111001111100122122122222111111222112121112121222112121222112211221121211122121222111111111111111111111111", "positions_angstrom": [[6.162, 4.556, 9.452], [6.033, 1.217, 6.232], [3.886, 8.082, 8.548], [4.601, 4.938, 11.984], [0.205, 1.733, 11.103], [9.242, 5.757, 12.127], [9.393, 10.369, 12.608], [7.448, 5.361, 10.091], [4.447, 2.524, 7.958], [1.002, 2.716, 5.195], [2.122, 2.323, 12.562], [6.705, 3.033, 9.09], [8.086, 0.843, 7.918], [1.037, 7.891, 9.363], [3.244, 1.565, 8.488], [6.092, 9.52, 7.764], [2.929, 5.252, 12.104], [9.304, 9.105, 7.967], [6.905, 5.936, 5.96], [1.547, 9.244, 5.799], [5.449, 5.414, 8.211], [9.769, 4.477, 8.428], [0.288, 3.91, 7.328], [2.596, 6.413, 5.922], [6.554, 2.016, 14.165], [10.462, 9.365, 5.52], [9.05, 7.543, 10.165], [6.982, 0.121, 6.934], [5.381, 6.265, 12.329], [4.915, 3.708, 12.964], [2.14, 1.703, 5.81], [10.125, 9.916, 10.178], [5.319, 10.102, 11.839], [4.805, 9.402, 8.735], [7.857, 9.764, 5.866], [9.196, 3.044, 8.898], [4.111, 9.129, 12.407], [8.753, 5.523, 7.738], [1.642, 5.239, 5.324], [1.853, 1.485, 11.232], [5.622, 3.816, 6.059], [9.032, 7.354, 5.903], [8.516, 5.862, 6.174], [5.097, 2.2, 13.51], [4.952, 2.414, 6.408], [9.549, 0.544, 11.158], [9.152, 8.893, 6.331], [4.192, 6.049, 5.902], [2.104, 0.169, 5.258], [2.278, 7.878, 5.217], [9.487, 4.816, 5.312], [2.679, 1.995, 9.934], [0.966, 6.072, 13.643], [5.515, 5.344, 6.575], [2.284, 7.912, 8.299], [5.337, 9.747, 10.241], [2.138, 6.531, 7.477], [2.01, 1.713, 7.446], [10.028, 8.569, 9.339], [2.385, 6.513, 13.003], [8.881, 5.965, 10.588], [7.993, 2.019, 9.091], [3.814, 0.082, 8.326], [1.738, 9.137, 7.402], [10.16, 5.188, 9.824], [8.205, 1.254, 10.531], [4.94, 4.426, 10.483], [2.133, 10.384, 11.277], [2.504, 9.304, 12.418], [0.465, 4.179, 5.737], [3.65, 2.209, 5.46], [6.566, 9.577, 12.69], [7.607, 9.856, 23.329], [2.359, 2.845, 23.346], [7.824, 8.402, 19.311], [2.359, 9.849, 23.334], [4.802, 6.342, 23.396], [2.545, 8.326, 19.218], [6.231, 2.845, 21.855], [10.046, 2.848, 23.392], [7.606, 2.852, 23.323], [0.986, 9.85, 21.863], [10.048, 6.352, 23.386], [1.675, 10.303, 16.806], [1.052, 6.31, 19.799], [10.399, 8.564, 15.376], [1.189, 7.883, 17.78], [7.768, 7.211, 16.173], [7.392, 4.559, 19.241], [2.359, 6.352, 23.345], [4.802, 2.84, 23.39], [0.988, 2.851, 21.872], [2.368, 4.77, 19.163], [6.268, 2.798, 19.799], [10.372, 4.599, 21.577], [5.142, 1.114, 19.362], [2.395, 8.097, 21.383], [8.838, 10.158, 19.036], [6.267, 9.878, 19.766], [3.573, 4.93, 17.53], [7.643, 8.099, 21.378], [10.255, 6.446, 18.149], [10.37, 8.101, 21.571], [0.943, 2.629, 19.788], [2.398, 4.602, 21.39], [8.901, 8.1, 22.96], [3.651, 1.092, 22.968], [9.466, 1.465, 19.624], [3.509, 6.461, 19.461], [7.645, 4.607, 21.374], [2.025, 1.161, 18.588], [4.802, 9.842, 23.393], [9.059, 8.138, 17.616], [10.048, 9.85, 23.386], [8.898, 1.1, 22.957], [7.642, 1.1, 21.371], [10.503, 1.239, 17.998], [6.169, 6.184, 19.76], [10.37, 1.103, 21.573], [5.115, 1.093, 21.571], [1.171, 9.898, 19.725], [8.767, 3.111, 18.78], [5.12, 4.596, 21.58], [3.651, 8.092, 22.968], [6.189, 4.575, 17.684], [5.037, 6.304, 18.016], [8.898, 4.599, 22.96], [10.19, 9.856, 17.006], [6.233, 9.846, 21.86], [6.503, 7.946, 17.932], [3.627, 2.474, 18.99], [3.37, 6.984, 14.156], [2.395, 1.104, 21.383], [5.119, 8.093, 21.578], [3.997, 2.06, 14.715], [7.608, 6.351, 23.339], [9.029, 5.617, 16.677], [0.989, 6.35, 21.868], [6.237, 6.346, 21.865], [3.654, 4.593, 22.973], [5.369, 9.499, 16.952], [3.904, 8.092, 17.596], [3.6, 10.264, 18.964], [0.874, 4.788, 17.812], [1.912, 7.812, 12.066], [5.855, 6.662, 15.956], [10.155, 3.26, 16.717], [7.865, 0.277, 14.334], [1.895, 9.737, 13.825], [4.385, 9.382, 15.324], [4.918, 1.137, 12.229], [9.585, 0.749, 15.74], [1.79, 1.374, 14.82], [2.147, 2.381, 16.866], [7.076, 9.305, 15.886], [4.43, 3.033, 16.768], [0.461, 4.068, 12.634], [9.879, 7.864, 13.295], [5.522, 1.002, 17.405], [8.678, 6.333, 19.369], [2.346, 8.319, 15.762], [5.578, 7.752, 13.909], [0.242, 3.125, 14.533], [7.946, 7.422, 14.235]]}, "notes_on_the_results": {"known_limit": "Where our DFT code holds a lanthanide's 4f shell in the core, it uses pslibrary's PAW files with an added f projector. That projector was set by agreement with VASP, so a repeat in VASP isn't wholly independent. "}, "run_times": ["melt and quench of 2 cells with the learned potential PET-MAD, 64 runs (164 atoms): 1,916 to 7,999 s each on 4 vCPUs (AMD EPYC, Intel Xeon).", "r²SCAN relaxation in VASP, 128 runs (164 atoms): 861 to 7,116 s each on 16 vCPUs (AMD EPYC, Intel Xeon).", "HSE06 single point in VASP, 4 runs (164 atoms): 1,146 to 2,007 s each on 16 vCPUs (AMD EPYC)."]}